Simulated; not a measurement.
{"formula": "Sr4SnTe5", "space_group": "I4/mmm", "property": "phonon spectrum", "method": {"name": "harmonic phonons by finite displacements in r²SCAN+rVV10", "program": "Our DFT code for the forces and phonopy 4.13 for the interpolation, with our own scripts for the force constants and sums", "known_error": "In our tests of r²SCAN, 11 of 136 crystals with a measured structure had an imaginary mode, and in 7 crystals whose lowest mode was at 20i to 73i cm⁻¹, VASP's lay within 9 cm⁻¹ of it."}, "notes": ["The force constants are from frozen waves at 4 distinct wavevectors, on a superlattice that is at least 9 Å across.", "The LO–TO splitting is from Born charges and ε∞ found by perturbation theory in our DFT code with r²SCAN.", "The optical frequencies at Γ are without the shift of the longitudinal modes.", "The zone's boundary is listed only where a wave doubles the cell.", "The dispersion's lines are in the reciprocal axes of the conventional cell, and run from Γ up to the wave that doubles the primitive cell. A point with * is interpolated, which is least sure for the lowest branches, and can make a real mode imaginary. At ζ = 0 the longitudinal modes have their shift for that direction. On a superlattice under 10 Å across, a low mode with * can be off by half or more, as one was in our test of HfVGe.", "A negative frequency is an imaginary one.", "Wavevectors q are in the reciprocal axes of the conventional cell.", "The values leave out spin–orbit coupling.", "The remaining notes are on the crystal's structure and ground state.", "Without spin–orbit coupling, a narrow gap in r²SCAN+rVV10 of a compound of Sb, Te, Hg or Tl can be too wide as well as too narrow.", "With spin–orbit coupling a gap in r²SCAN+rVV10 is usually too narrow, so it needn't be nearer the real one than the gap without."], "caution": "Some of these results are doubtful; see the notes after them.", "structure": {"cell": {"a": 4.669, "c": 33.121}, "sites": [["Sr", "4e", 0, 0, 0.1994], ["Sr", "4e", 0, 0, 0.4011], ["Sn", "2a", 0, 0, 0], ["Te", "2b", 0, 0, 0.5], ["Te", "4e", 0, 0, 0.0978], ["Te", "4e", 0, 0, 0.3002]], "relaxed_in": "r²SCAN+rVV10", "starting_structure": "a calculated one from the Alexandria database"}, "values": {"has_imaginary_modes": true, "most_imaginary_frequency_cm-1": -68, "most_imaginary_at": "Γ", "highest_frequency_cm-1": 164, "optical_frequencies_at_gamma_cm-1": [-68, -68, 29, 29, 30, 30, 41, 41, 47, 47, 64, 81, 82, 85, 89, 123, 127, 130, 130, 131, 131, 132, 132, 133, 133, 139, 144], "highest_longitudinal_frequency_at_gamma_cm-1": 164, "frequencies_at_zone_boundary_cm-1": {"q = (0, 0, 1)": [-68, -68, 16, 16, 17, 17, 36, 36, 39, 40, 40, 44, 47, 47, 68, 93, 100, 108, 120, 123, 130, 130, 131, 131, 132, 132, 133, 133, 156, 159], "q = (1/2, 1/2, 0)": [-57, -57, 46, 48, 50, 53, 57, 58, 60, 62, 64, 67, 68, 70, 73, 73, 88, 90, 113, 115, 121, 135, 135, 136, 136, 137, 138, 138, 139, 139], "q = (1/2, 0, 1/2)": [51, 54, 56, 63, 72, 75, 76, 84, 89, 91, 92, 92, 93, 94, 102, 102, 103, 103, 105, 106, 108, 109, 110, 114, 126, 131, 141, 144, 150, 151]}, "dispersion_cm-1": {"(ζ, 0, 0)": {"ζ = 0": [-68, 0, 0, 0, 29, 29, 30, 30, 40, 41, 45, 47, 47, 64, 81, 81, 85, 89, 123, 127, 130, 131, 131, 132, 132, 133, 133, 139, 144, 157], "ζ = 1/2*": [51, 52, 61, 65, 65, 76, 80, 85, 85, 92, 92, 92, 93, 94, 102, 102, 103, 103, 105, 106, 108, 109, 110, 113, 125, 132, 141, 145, 149, 151], "ζ = 1": [-68, -68, 16, 16, 17, 17, 36, 36, 39, 40, 40, 44, 47, 47, 68, 93, 100, 108, 120, 123, 130, 130, 131, 131, 132, 132, 133, 133, 156, 159]}, "(ζ, ζ, 0)": {"ζ = 0": [-68, 0, 0, 0, 29, 29, 30, 30, 40, 41, 45, 47, 47, 64, 81, 81, 85, 89, 123, 127, 130, 131, 131, 132, 132, 133, 133, 139, 144, 157], "ζ = 1/4*": [-42, 36, 40, 44, 53, 57, 58, 62, 66, 67, 68, 82, 86, 90, 97, 98, 99, 100, 104, 109, 118, 126, 129, 131, 137, 137, 138, 138, 138, 141], "ζ = 1/2": [-57, -57, 46, 48, 50, 53, 57, 58, 60, 62, 64, 67, 68, 70, 73, 73, 88, 90, 113, 115, 121, 135, 135, 136, 136, 137, 138, 138, 139, 139]}, "(0, 0, ζ)": {"ζ = 0": [-68, -68, 0, 0, 0, 29, 29, 30, 30, 41, 41, 47, 47, 70, 81, 82, 85, 104, 123, 130, 130, 131, 131, 132, 132, 133, 133, 139, 142, 164], "ζ = 1/2*": [-68, -68, 8, 8, 21, 23, 23, 34, 34, 41, 41, 47, 47, 60, 72, 88, 97, 104, 123, 129, 130, 130, 131, 131, 132, 132, 133, 133, 150, 162], "ζ = 1": [-68, -68, 16, 16, 17, 17, 36, 36, 39, 40, 40, 44, 47, 47, 68, 93, 100, 108, 120, 123, 130, 130, 131, 131, 132, 132, 133, 133, 156, 159]}}, "density_of_states": {"bin_width_cm-1": 10, "percent_of_modes": [0, 0, 1, 2, 5, 10, 10, 9, 8, 7, 7, 7, 9, 12, 6, 2, 0], "percent_imaginary": 3.1}, "mean_frequency_cm-1": null, "zero_point_energy_meV_per_atom": null, "vibrational_entropy_J_per_K_mol_atoms": null, "isochoric_heat_capacity_J_per_K_mol_atoms": null}, "ground_state": {"method": "r²SCAN+rVV10", "program": "our DFT code", "energy_above_hull_meV_per_atom": 20, "magnetic_order": "none"}, "notes_on_the_results": {"notes": ["There are imaginary modes at 3 of the 4 wavevectors that were calculated. The lowest calculated mode is 68i cm⁻¹ at Γ. It has 52% of its kinetic energy on Sn and 47% on Te, and moves the atoms mostly perpendicular to c. So the crystal would distort at 0 K, unless zero-point motion prevents it. Heat can make such a structure stable, which harmonic phonons can't show.", "The sums over the modes don't count as values, since they need every mode to be real. With every imaginary mode, which is 3.1% of all, taken as a real one of the same size, the sums over the zone give a mean frequency of 93 cm⁻¹, a zero-point energy of 17.3 meV per atom, and at 298 K an entropy of 47.3 and a heat capacity of 24.5 J/(K·mol of atoms)."]}, "run_times": {"this_property": ["Our DFT code, r²SCAN+rVV10 single point (10 atoms, 200 k-points): 22 s on 4 vCPUs (AMD EPYC).", "Our DFT code, r²SCAN+rVV10 single point, 35 runs: from 22 s (10 atoms, 200 k-points) to 58 s (20 atoms, 100 k-points) on 16 vCPUs (AMD EPYC), summing to 24 min.", "Our DFT code, r²SCAN DFPT permittivity and Born charges with their ground state (10 atoms, 81 k-points, 169-point k-mesh for the density and further k-points of its own for the field's response): 57 s on 16 vCPUs (AMD EPYC).", "phonopy, phonon spectrum and thermal properties from given force constants (10 atoms): 2 s on 4 vCPUs (AMD EPYC).", "phonopy, phonon density of states from given force constants (10 atoms): 2 s on 4 vCPUs (AMD EPYC).", "phonopy, phonon dispersion from given force constants (10 atoms): 2 s on 4 vCPUs (AMD EPYC).", "Together these used 6.7 vCPU-hours."]}}